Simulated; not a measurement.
{"formula": "CuInO2", "space_group": "R-3m", "property": "the electronic and static permittivities, Born charges and optical vibrations at Γ", "method": {"name": "the dielectric response, starting from the crystal as relaxed in PBE0", "program": "our DFT code", "run_in": "PBE0", "as_run": ["Our DFT code calculated the response to a field and the vibrations at Γ by perturbation theory in PBE0, for the relaxed crystal."], "by_quantity": ["birefringence: PBE0, of the electrons alone, at long wavelengths; in size", "refractive index: PBE0, of the electrons alone, at long wavelengths"], "in_general": "Perturbation theory gives the electronic permittivity and, except in most magnets, the Born charges. Where it can't take the ground state's functional, another stands in. Harmonic vibrations give the ions' part. Against measurements, r²SCAN's electronic permittivity was typically 5% off (HSE06's 2%), at worst 31% high or 66% low, and the top frequency 3%. Across 120 crystals, r²SCAN's static permittivity was typically 4% off below 20, and 21% above. Our DFT code gives the electrons' response and force constants. A repeat uses VASP. Our own scripts take slopes where runs give only forces or Berry phases, impose symmetry and sum rules, find the modes, and apply Gonze and Lee's formulas."}, "notes": ["Our DFT code calculated the response to a field and the vibrations at Γ by perturbation theory in PBE0, for the relaxed crystal."], "values": {"electronic_permittivity": 4.31, "static_permittivity": 7.7, "refractive_index": 2.077, "birefringence": 0.17, "lowest_optical_vibration_at_Γ_in_cm⁻¹": 126, "highest_vibration_at_Γ_without_the_longitudinal_shift_in_cm⁻¹": 678, "highest_vibration_at_Γ_with_the_longitudinal_shift_in_cm⁻¹": 724}, "structure": {"cell": {"a": 3.309, "c": 17.334}, "sites": [["Cu", "3a", 0, 0, 0], ["In", "3b", 0, 0, 0.5], ["O", "6c", 0, 0, 0.106]], "relaxed_in": "PBE0", "starting_structure": "a measured one from the Crystallography Open Database"}, "notes_on_the_results": {"notes": ["Electronic permittivity ε∞, with the ions held: 4.55 in the plane of a and b and 3.85 along c, with a mean of 4.31. Well below the gap and above the vibrations, the mean gives a refractive index of 2.077, and the birefringence is 0.170, with the lower index for a field along c.", "Born charges in e, as means over directions: Cu +0.71 (principal values +0.29, +0.29 and +1.55), In +3.27 (principal values +2.71, +3.55 and +3.55), O −1.99.", "Static permittivity, with the ions free and the cell held: 8.52 in the plane of a and b and 5.96 along c, with a mean of 7.67. Of the 3.35 that the ions add to the mean, 2.44 comes from the vibration at 373 cm⁻¹ (kinetic energy 83% O and 15% In) and 0.49 from that at 614 cm⁻¹ (78% O and 21% Cu). The lowest vibration that adds 0.1 or more is at 126 cm⁻¹ (68% Cu and 31% In), and adds 0.21. The polar vibrations' mean frequency, weighted by what each adds and taken over inverse squares, is 311 cm⁻¹.", "Optical vibrations at Γ, without the longitudinal shift, in cm⁻¹: 126* (×2), 275*, 344 (×2), 373* (×2), 614*, 678. Those marked * are infrared-active. The lowest one's kinetic energy is 68% Cu and 31% In, and the highest one's 100% O. With the field that a long polar wave brings, the highest frequency in any direction is 724 cm⁻¹, and that vibration's kinetic energy is 81% O and 15% Cu."]}, "run_times": {"this_calculation": ["Our DFT code, PBE0 DFPT Γ-point phonons with their ground state (4 atoms, 500 k-points): 2.3 min on 16 vCPUs (AMD EPYC).", "Our DFT code, PBE0 single point (4 atoms, 196 k-points): 40 s on 16 vCPUs (AMD EPYC).", "Our DFT code, PBE0 DFPT permittivity and Born charges with their ground state (4 atoms, 196 k-points): 56 s on 16 vCPUs (AMD EPYC).", "Together these used 62 vCPU-minutes."]}}